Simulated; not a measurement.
{"formula": "SrCo(SO4)2", "space_group": "R-3", "property": "band gap", "method": {"name": "HSE06, without phonons or spin–orbit coupling", "program": "dft", "known_error": "In our tests on 44 magnetic insulators of 3d metals, HSE06 missed the measured gap, mostly an edge of absorption, by 0.7 eV on average, and was usually too wide."}, "notes": ["Excitations within a partly filled d shell can absorb light far below this gap.", "Coordinates of k are in the reciprocal axes of the conventional cell.", "The remaining notes are on the crystal's structure and ground state.", "r²SCAN+U can choose the wrong magnetic order, or give one to a crystal that really has none."], "caution": "The crystal's structure or ground state is in some doubt; see the notes after the results.", "structure": {"cell": {"a": 4.8, "c": 21.202}, "sites": [["Sr", "3a", 0, 0, 0], ["Co", "3b", 0, 0, 0.5], ["S", "6c", 0, 0, 0.247], ["O", "6c", 0, 0, 0.317], ["O", "18f", 0.0037, 0.2957, 0.2258]], "relaxed_in": "r²SCAN+U (U = 2.3 eV on Co)", "starting_structure": "a calculated one from the Alexandria database"}, "values": {"band_gap_eV": 5.05, "gap_type": "direct", "valence_top_at": "zone-boundary point k = (0, 0.5, 1)", "conduction_bottom_at": "zone-boundary point k = (0, 0.5, 1)", "least_direct_gap_eV": 5.05, "sizes_of_the_largest_moments_within_atomic_spheres_μB": {"Co": 2.67}}, "ground_state": {"method": "r²SCAN+U", "program": "dft", "energy_above_hull_meV_per_atom": 24, "band_gap_eV": 3.87, "magnetic_order": "ferromagnetic", "kind_of_order_is_decided_in_this_method": false}, "notes_on_the_results": {"notes": ["Both edges belong to the minority spin.", "The remaining notes are on the crystal's structure and ground state.", "The magnetic order is undecided, since the lowest states are too close to rank with confidence."]}, "run_times": {"this_property": ["HSE06 single point with band energies (12 atoms, 49 k-points, bands at 4 k-points, spin-polarised): 27 s on 16 vCPUs (AMD EPYC)."]}}